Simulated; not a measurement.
{"formula": "ThSe2", "space_group": "Pnma", "property": "quasiparticle band gap", "method": {"name": "G₀W₀ from r²SCAN with the DFT code's correction for the incomplete basis and the self-energy's off-diagonal terms, without phonons or spin–orbit coupling, but for the values that name the coupling", "program": "The DFT code, with the basis correction and the off-diagonal terms from", "known_error": "In our tests on 3 compounds of La or Th, G₀W₀ from r²SCAN with the basis correction and the off-diagonal terms missed 3 measured band gaps by 0.4 eV on average (by 7% in the median) and by 0.6 at worst, and was always too wide. Spin–orbit coupling was included in those tests."}, "notes": ["For the gap with spin–orbit coupling, each band edge is moved as the coupling moves it in r²SCAN."], "values": {"band_gap_eV": 1.41, "gap_type": "direct", "valence_top_at": "Γ", "conduction_bottom_at": "Γ", "least_direct_gap_eV": 1.41, "numerical_error_eV": 0.25, "quasiparticle_weight_at_valence_top": 0.78, "quasiparticle_weight_at_conduction_bottom": 0.79, "gap_between_the_same_states_in_r²SCAN_eV": 0.95, "gap_between_the_same_states_with_bare_exchange_eV": 7.1, "band_gap_with_spin_orbit_eV": 1.25, "least_direct_gap_with_spin_orbit_eV": 1.25}, "structure": {"cell": {"a": 7.599, "b": 4.428, "c": 9.077}, "sites": [["Th", "4c", 0.2518, 0.25, 0.1213], ["Se", "4c", 0.0289, 0.25, 0.8357], ["Se", "4c", 0.1405, 0.25, 0.4298]], "relaxed_in": "r²SCAN+rVV10", "starting_structure": "a measured one from the Crystallography Open Database"}, "ground_state": {"method": "r²SCAN+rVV10", "program": "dft", "energy_above_hull_meV_per_atom": 0, "band_gap_eV": 0.92, "band_gap_with_spin_orbit_eV": 0.76, "magnetic_order": "none"}, "notes_on_the_results": {"notes": ["G₀W₀ starts from r²SCAN without rVV10, whose gap on this structure is 0.95 eV.", "On 18 k-points, with the screening and the empty bands cut off at 100 eV, G₀W₀'s gap is an unconverged 1.34 eV between the two states that form the edges with the basis correction, but before the bands mix. Extrapolating the mesh, from 12 and 18 points, changes that by 0.00 eV. The DFT code's own correction for the incomplete basis, taken from two further runs on that finer mesh, one without it and one with it and with the program's own choice of bands and screening cutoff, changes it by +0.11 eV. The self-energy's off-diagonal terms, which let the bands mix, are from one more run on that mesh, with more bands, and change the gap by −0.04 eV. The numerical error is about ±0.25 eV, mostly from the basis. The basis's share of that error isn't measured for this crystal, but is taken as 40% of the correction, and at least 0.25 eV. That of the mixing is taken as 2% of the gap.", "r²SCAN can mix the empty f levels of Th with the d levels, which the off-diagonal terms can undo. For Th the effect of those terms is less sure, and may be overstated.", "The weights Z, the gaps between the same states and any remark on the bands' order are for the states before they mix.", "The compact f levels of Th converge very slowly with the basis in GW, so where they form a band edge, the gap rests on the DFT code's correction for that basis, and may be off by a few tenths of an eV.", "The quasiparticle equation is linearised, but for the off-diagonal terms' effect, which is the difference between its roots with and without them. The weights Z are from the runs without the basis correction.", "The DFT code gives the quasiparticle levels and their correction for the basis, and our own scripts extrapolate them in k-points and interpolate them onto a denser mesh of k-points."]}, "run_times": {"this_property": ["G₀W₀@r²SCAN quasiparticle energies with their ground state (12 atoms, 12 k-points, 781 bands, 100 eV screening cutoff): 57 s on 4 vCPUs (AMD EPYC).", "G₀W₀@r²SCAN quasiparticle energies with their ground state (12 atoms, 18 k-points, 781 bands, 100 eV screening cutoff): 32 s on 16 vCPUs (AMD EPYC).", "r²SCAN+rVV10 single point with band energies (12 atoms, 72 k-points, bands at 9 k-points): 10 s on 4 vCPUs (AMD EPYC).", "G₀W₀@r²SCAN quasiparticle energies without the basis correction, with their ground state (12 atoms, 18 k-points, 781 bands, 100 eV screening cutoff): 58 s on 4 vCPUs (Intel Xeon).", "G₀W₀@r²SCAN quasiparticle energies with the basis correction, with their ground state (12 atoms, 18 k-points, 537 bands, 101 eV screening cutoff): 54 s on 4 vCPUs (Intel Xeon).", "G₀W₀@r²SCAN quasiparticle energies with the basis correction and off-diagonal terms, with their ground state (12 atoms, 18 k-points, 633 bands, 101 eV screening cutoff): 5.0 min on 4 vCPUs (Intel Xeon).", "r²SCAN single point, 2 runs (12 atoms): 11 s (45 k-points) and 20 s (120 k-points) on 4 vCPUs (AMD EPYC).", "r²SCAN single point with band energies (12 atoms, 72 k-points, bands at 102 k-points): 14 s on 16 vCPUs (AMD EPYC).", "r²SCAN single point with band energies (12 atoms, 72 k-points, bands at 4 k-points): 16 s on 4 vCPUs (AMD EPYC).", "r²SCAN+SOC single point with band energies (12 atoms, 54 k-points, with a search for the band edges over many further k-points): 33 s on 16 vCPUs (AMD EPYC).", "Together these used 56 vCPU-minutes."]}}